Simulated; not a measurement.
{"formula": "Ba5Cd2Sb4O2", "space_group": "C2/m", "property": "surface energy and band edges", "of": {"face": "(0 0 1)", "terminations": ["Cd, with Sb at 1.03 Å beneath it as cut", "Ba, with O at 0.09 Å beneath it as cut"]}, "method": {"name": "r²SCAN+rVV10 on a slab, with HSE06 for the band edges that are marked so", "program": "dft", "known_error": "In our tests on ten faces, ionisation energies were on average 0.4 eV off in HSE06 and 0.8 in r²SCAN, and up to 1.1 and 1.7 too low (MgO), and seven faces' affinities 0.3 and 0.4 eV off on average, and up to 0.9 and 1.2; the surface energy is untested."}, "notes": ["The band edges given are the crystal's own.", "The surface stress is rough: in our test on one face of a metal, it went from 0.8 to 1.9 N/m with the mesh and the thickness.", "The cut breaks 7.1 Ba–Sb (3.61 to 3.74 Å), 2.4 Ba–O (2.78 Å) and 2.4 Cd–Sb (2.82 Å) bonds per nm², for the two new faces together.", "The slab's two sides differ, so its energy and stress are their means, and any pair of numbers is in the order of the terminations.", "The slab is bare and stoichiometric. A learned potential (PET-OMat) chose its cut and starting positions, from which r²SCAN+rVV10 relaxed it, with its middle held. A reconstruction may have been missed.", "The values leave out spin–orbit coupling."], "caution": "Some of these results are doubtful; see the notes after them.", "values": {"mean_surface_energy_J_per_m2": 0.57, "ionisation_energy_eV": [3.87, 2.06], "electron_affinity_eV": [3.72, 1.91], "ionisation_energy_hse06_eV": [3.95, 2.19], "electron_affinity_hse06_eV": [3.55, 1.79], "work_function_eV": [3.7, 1.89], "mean_tensile_surface_stress_averaged_over_directions_N_per_m": 0.1, "outer_atoms_move_out_from_slab_middle_A": [{"Cd": -0.21}, {"Ba": -0.14}]}, "structure": {"cell": {"a": 17.197, "b": 4.945, "c": 12.218, "beta": 132.47}, "sites": [["Ba", "2a", 0, 0, 0], ["Ba", "4i", 0.0268, 0, 0.7043], ["Ba", "4i", 0.3021, 0, 0.6507], ["Cd", "4i", 0.2612, 0, 0.1239], ["Sb", "4i", 0.3649, 0, 0.0097], ["Sb", "4i", 0.3926, 0, 0.4348], ["O", "4i", 0.126, 0, 0.3062]], "relaxed_in": "r²SCAN+rVV10", "starting_structure": "a measured one from the Crystallography Open Database", "slab": {"atoms": 39, "thickness_A": 27.0, "surface_cell": {"a": 4.95, "b": 8.95, "gamma": 106.0}}}, "ground_state": {"method": "r²SCAN+rVV10", "program": "dft", "energy_above_hull_meV_per_atom": 0, "magnetic_order": "none"}, "notes_on_the_results": {"notes": ["The slab has next to no gap, because its faces have states of their own or charge passes between them. Moments or a larger reconstruction could open a gap and lower the energy.", "HSE06 was run on a mesh that is coarse for a slab with no gap, so its band edges are less sure.", "The remaining notes are on the crystal's structure and ground state.", "In r²SCAN+rVV10, a gap as narrow as this crystal's is often half the real one, or less."]}, "run_times": {"this_property": ["The learned potential PET-OMat, first guess at the structure, which DFT may not use (13 atoms): 8 s on 4 vCPUs (AMD EPYC).", "The learned potential PET-OMat, screening and relaxations of candidate slabs, 3 runs (at most 128 atoms): from 56 s (1 face) to 5.9 min (15 faces) on 16 vCPUs, summing to 8.3 min.", "r²SCAN+rVV10 single point, 17 runs: from 15 s (13 atoms, 144 k-points) to 9.9 min (78 atoms, 36 k-points, cell with vacuum) on 16 vCPUs, summing to 38 min.", "r²SCAN+rVV10 single point, 2 runs: 20 s (13 atoms, 72 k-points) and 59 s (26 atoms, 8 k-points, cell with vacuum) on 4 vCPUs (AMD EPYC).", "r²SCAN+rVV10 relaxation in a fixed cell, 7 runs (cell with vacuum): from 52 s (26 atoms, 15 k-points, 6 steps) to 8.0 min (78 atoms, 16 k-points, 8 steps) on 16 vCPUs (AMD EPYC), summing to 18 min.", "r²SCAN+rVV10 single point with band energies, 2 runs (cell with vacuum): 1.8 min (39 atoms, 36 k-points, bands at 26 k-points) and 5.1 min (104 atoms, 9 k-points, bands at 14 k-points) on 16 vCPUs (AMD EPYC).", "r²SCAN+rVV10 single point with band energies (13 atoms, 60 k-points, bands at 1 k-point): 13 s on 4 vCPUs (AMD EPYC).", "HSE06 single point with band energies (13 atoms, 60 k-points, bands at 1 k-point): 26 s on 32 vCPUs (AMD EPYC).", "HSE06 single point with band energies (13 atoms, 60 k-points, bands at 5 k-points): 32 s on 32 vCPUs (AMD EPYC).", "HSE06 single point, 2 runs (cell with vacuum): 97 s (26 atoms, 8 k-points) and 5.0 min (65 atoms, 4 k-points) on 16 vCPUs (AMD EPYC).", "Together these used 21 vCPU-hours.", "These runs were for 4 cuts of its faces together."]}}